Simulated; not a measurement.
{"formula": "Tl2CdI2Cl2", "space_group": "I4/mmm", "property": "Bader charges", "method": {"name": "r²SCAN+rVV10, with Bader's analysis of the density", "program": "our DFT code", "known_error": "In our tests on over 100 crystals, our DFT code's and VASP's mean charges of an element differed by 0.01 e in the median, and by about 0.3 e at most, in perchlorates, where our DFT code's match a calculation with all the electrons."}, "notes": ["A Bader charge is not an oxidation state: in a salt it's usually smaller, and in an alloy it also counts how the atoms share the space.", "Our own script averages the atoms' charges, and gives any maximum of the density on a bond between two like atoms of a non-metal or metalloid to those atoms.", "The values leave out spin–orbit coupling.", "The remaining notes are on the crystal's structure and ground state.", "Without spin–orbit coupling, the gap in r²SCAN+rVV10 of a halide of Tl or Pb is typically about 10% too narrow.", "With spin–orbit coupling a gap in r²SCAN+rVV10 is usually too narrow, so it needn't be nearer the real one than the gap without."], "structure": {"cell": {"a": 5.161, "c": 17.365}, "sites": [["Tl", "4e", 0, 0, 0.3692], ["Cd", "2a", 0, 0, 0], ["I", "4e", 0, 0, 0.17], ["Cl", "4c", 0, 0.5, 0]], "relaxed_in": "r²SCAN+rVV10", "starting_structure": "a calculated one from the Alexandria database"}, "values": {"mean_charges_e": {"Tl": 0.7, "Cd": 1.12, "I": -0.57, "Cl": -0.69}, "mean_basin_volumes_Å3": {"Tl": 32.0, "Cd": 15.8, "I": 48.9, "Cl": 26.8}}, "ground_state": {"method": "r²SCAN+rVV10", "program": "our DFT code", "energy_above_hull_meV_per_atom": 15, "magnetic_order": "none"}, "run_times": {"this_property": ["Our DFT code, r²SCAN+rVV10 single point with Bader charges (7 atoms, 147 k-points): 30 s on 4 vCPUs (Intel Xeon)."]}}